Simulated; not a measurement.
{"formula": "Na2TbWO4(PO4)", "space_group": "Ibca", "property": "Bader charges", "method": {"name": "r²SCAN, with Bader's analysis of the density", "program": "our DFT code", "known_error": "In our tests on ten compounds of lanthanides with 4f in the core, our DFT code's charge on the lanthanide was 0.03 to 0.08 e higher than VASP's, and no other element's differed by more."}, "notes": ["Sites are numbered by element in the order of the structure's list, and are given only where an element's atoms differ by 0.05 e or more.", "A Bader charge is not an oxidation state: in a salt it's usually smaller, and in an alloy it also counts how the atoms share the space.", "Our own script averages the atoms' charges, and gives any maximum of the density on a bond between two like atoms of a non-metal or metalloid to those atoms.", "The values leave out spin–orbit coupling.", "The remaining notes are on the crystal's structure and ground state.", "Tb is calculated as trivalent, with its 4f electrons held in the core, so their moment and levels are left out. Its PAW file is pslibrary's, regenerated with an added f projector that was set by agreement with VASP.", "Tb's filled 4f level can really lie above the anions' bands, and narrow the gap greatly.", "The gap in r²SCAN is usually too narrow, unless a real 4f level lies inside it.", "The ground state's values with spin–orbit coupling are our DFT code's without it, plus the changes that VASP finds in r²SCAN, since our DFT code can't add it with our PAW files that hold 4f electrons in the core."], "structure": {"cell": {"a": 6.922, "b": 12.136, "c": 17.951}, "sites": [["Na", "16f", 0.0074, 0.0491, 0.1545], ["Tb", "8d", 0.25, 0.3213, 0], ["W", "8e", 0, 0.25, 0.3207], ["P", "8d", 0.25, 0.0686, 0], ["O", "16f", 0.0386, 0.1297, 0.767], ["O", "16f", 0.0756, 0.1473, 0.0073], ["O", "16f", 0.2085, 0.2272, 0.3777], ["O", "16f", 0.2388, 0.0068, 0.5686]], "relaxed_in": "r²SCAN", "starting_structure": "a calculated one from the Materials Project"}, "values": {"mean_charges_e": {"Na": 0.91, "Tb": 2.29, "W": 2.94, "P": 3.88, "O": -1.37}, "charges_of_unlike_sites_e": {"O1": -1.14, "O2": -1.57, "O3": -1.17, "O4": -1.58}, "mean_basin_volumes_Å3": {"Na": 9.9, "Tb": 13.0, "W": 11.8, "P": 2.7, "O": 17.5}}, "ground_state": {"method": "r²SCAN", "program": "our DFT code", "energy_above_hull_meV_per_atom": 25, "magnetic_order_without_4f_moments": "none"}, "run_times": {"this_property": ["Our DFT code, r²SCAN single point with Bader charges (52 atoms, 72 k-points): 58 s on 16 vCPUs (AMD EPYC)."]}}